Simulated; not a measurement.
{"formula": "EuMg2Sb2", "space_group": "P-3m1", "property": "relaxed structure and ground state", "method": {"name": "B3LYP", "program": "our DFT code", "in_general": "The crystal is relaxed with density functional theory in our DFT code, a plane-wave PAW code, using B3LYP, a hybrid functional that was fitted to molecules, with a fifth of exact exchange, with spin. DFT starts from a learned potential's guess (PET-MAD or PET-OMat) where that lies near the starting structure, and from the starting structure too where the guess goes far. A few collinear magnetic orders are tried wherever a moment survives, and the relaxation keeps the starting symmetry unless such an order lowers it. All this is at 0 K, for perfectly ordered crystals, without zero-point energy, spin–orbit coupling, a Hubbard U or long-range dispersion forces. Here r²SCAN relaxes each crystal first and searches its magnetic orders. B3LYP then relaxes it again on a coarser k-mesh, and its energy is corrected to the usual mesh by the change that r²SCAN shows between the two. In HSE06, where we tested it, that leaves an error of about 2 meV per atom in an insulator, and up to 20 in a metal. Where both functionals give a crystal no moments and a gap of over 0.15 eV, and r²SCAN shows that the coarser mesh displaces its structure, that is corrected in the same way.", "caveats": ["With divalent europium a hybrid's gap can depend on the code. In HSE06, on the same structures of 18 such crystals, VASP's gap was 6 to about 75% narrower than that of our DFT code, with a median of 13%. The difference was mostly about 0.2 eV, so it matters most in narrow gaps. Our DFT code is probably nearer to HSE06's own result, since its all-electron and PAW gaps agreed within 3% in three such crystals, though no independent code has confirmed that."]}, "notes": ["Eu's 4f electrons are in the valence. Functionals often place such levels poorly, and we haven't tested B3LYP on them."], "structure": {"cell": {"a": 4.752, "c": 7.895}, "sites": [["Eu", "1a", 0, 0, 0], ["Mg", "2d", "1/3", "2/3", 0.3714], ["Sb", "2d", "1/3", "2/3", 0.7417]], "relaxed_in": "B3LYP", "starting_structure": "a measured one from the Crystallography Open Database", "before_relaxation": {"space_group": "P-3m1", "cell": {"a": 4.695, "c": 7.724}, "sites": [["Eu", "1a", 0, 0, 0], ["Mg", "2d", "1/3", "2/3", 0.3692], ["Sb", "2d", "1/3", "2/3", 0.7471]]}}, "values": {"volume_Å3_per_atom": 30.88, "density_g_per_cm3": 4.78, "band_gap_eV": 1.76, "least_direct_gap_eV": 2.35, "magnetic_order": "antiferromagnetic", "net_spin_moment_μB_per_formula_unit": 0.0, "largest_atomic_spin_moment_μB": 6.97}, "measured": ["Measured at an unlisted temperature: a = 4.695 Å and c = 7.724 Å (Zeitschrift für Naturforschung B 57, 1270, 2002; COD 7222675). The relaxed volume is 4.7% larger. In the measured cell, the relaxed fractional coordinates put every atom within 0.05 Å of its measured place."], "notes_on_the_results": {"notes": ["Relaxed EuMg₂Sb₂: space group P-3m1, 5 atoms in the primitive cell, 30.88 Å³ per atom, 4.78 g/cm³", "Neighbours: Eu has 6 Sb at 3.42 Å and 6 Mg at 4.02 Å. Mg has 4 Sb (3 at 2.89 and 1 at 2.92 Å), 3 Mg at 3.41 Å and 3 Eu at 4.02 Å. Sb has 4 Mg (3 at 2.89 and 1 at 2.92 Å) and 3 Eu at 3.42 Å.", "Elemental Sb couldn't be calculated in B3LYP, so there is no formation energy.", "Magnetism: undecided, since B3LYP can't rank its best parallel and opposed orders. The results here are for the one that is antiferromagnetic, with no net moment. Spins are parallel out to 4.75 Å, and opposed in all of the Eu–Eu pairs at 7.90 Å and in none at 8.23 Å. The spins form alternating (001) layers, 7.9 Å apart. The moments within atomic spheres, whose radii are about 0.4 of each atom's shortest bond and so grow with it, are Eu ±6.97 μB. r²SCAN searched the magnetic orders from four collinear starts, and its best with opposed spins was then relaxed in B3LYP, as were parallel spins. In B3LYP it lies 0.5 meV per Eu below them, which is too little to rank them. The order that can't be ranked against this one has a net moment. In r²SCAN itself, the best order with opposed spins lies 0.8 meV per Eu below parallel spins. The parallel state has little or no gap there.", "r²SCAN had relaxed the crystal to 29.52 Å³ per atom.", "Band gap (B3LYP): 1.76 eV, indirect. The least direct gap is 2.35 eV. That is in the zone of the magnetic cell, which is twice as large as the crystal's primitive cell and folds its bands. On this structure r²SCAN's gap is 0.31 eV, and its least direct gap is 0.41 eV."]}, "run_times": {"this_calculation": ["Our DFT code, r²SCAN single point, 9 runs (spin-polarised): from 5 s (5 atoms, 75 k-points) to 18 s (10 atoms, 144 k-points) on 4 vCPUs (AMD EPYC), summing to 1.7 min.", "Our DFT code, r²SCAN single point, 3 runs (10 atoms, spin-polarised): from 6 s (144 k-points, light settings) to 48 s (432 k-points) on 16 vCPUs, summing to 64 s.", "Our DFT code, r²SCAN relaxation (5 atoms, 144 k-points, spin-polarised, 5 steps): 11 s on 4 vCPUs (AMD EPYC).", "Our DFT code, r²SCAN relaxation (5 atoms, 288 k-points, spin-polarised, 3 steps): 7 s on 16 vCPUs (AMD EPYC).", "Our DFT code, B3LYP single point, 3 runs (spin-polarised): from 15 s (5 atoms, 72 k-points) to 64 s (10 atoms, 36 k-points) on 16 vCPUs, summing to 96 s.", "Our DFT code, PBEsol+U single point, 2 runs (spin-polarised): 5 s (10 atoms, 9 k-points) and 5 s (5 atoms, 18 k-points) on 4 vCPUs (AMD EPYC).", "Our DFT code, B3LYP single point, 2 runs (spin-polarised): 47 s (5 atoms, 72 k-points) and 1.7 min (10 atoms, 36 k-points) on 16 vCPUs (Intel Xeon).", "Our DFT code, B3LYP relaxation, 2 runs (spin-polarised, 5 steps): 39 s (5 atoms, 72 k-points) and 68 s (10 atoms, 36 k-points) on 16 vCPUs (AMD EPYC).", "Our DFT code, r²SCAN single point with band energies, 3 runs (10 atoms, 144 k-points, spin-polarised): from 6 s (bands at 27 k-points) to 8 s (bands at 76 k-points) on 16 vCPUs (AMD EPYC), summing to 20 s.", "Our DFT code, B3LYP single point with band energies (10 atoms, 36 k-points, bands at 1 k-point, spin-polarised): 49 s on 16 vCPUs (AMD EPYC).", "Together these used 2.3 vCPU-hours."]}}